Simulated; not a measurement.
{"material": "amorphous Ta₄₃Ti₃₃Si₂₄ oxide", "family": "amorphous high-κ oxides", "design": {"base": "Ta", "second": "Ti", "second_percent": 33, "third": "Si", "third_percent": 24, "fourth": null, "fourth_percent": 0, "nitrogen": 0}, "nominal_atomic_percent": {"O": 68.9, "Si": 7.47, "Ta": 13.37, "Ti": 10.26}, "method": "One cell of this glass, which learned potentials quenched from the melt and DFT then relaxed. One cell's values scatter about the glass's. Springs kept the hot anions from pairing. So fast a quench leaves more disorder than a real glass has, and the composition may really crystallise or unmix. VASP then calculated the cells in r²SCAN+rVV10 at one k-point, without spin. A cell counts as relaxed if no force is over 0.15 eV/Å. A learned potential proposes how the ions follow a strain or a field, and directions in which it slides are pinned. That can leave one cell's modulus a fifth too high. The moduli are Voigt's averages, an upper bound. Neighbours are counted within 1.32 times the cation's usual distance to its three nearest anions, and their means are over the cations. The mean bond length averages each kind of bond's median. The formation energy is from the elements' crystals and molecules, whose runs had their own cutoff and k-meshes, with no correction. The electrons' responses are plain r²SCAN's. The spectrum is of independent electrons on a finer mesh, with the empty bands raised by HSE06's shift. Tauc's line is fitted where α is 30,000 to 200,000 per cm, and no gap is given where it ends well below the cells' lowest transitions. The index is at 633 nm, from ε∞ in a finite field, with that spectrum's dispersion.", "check_against_measurements": {"summary": "Against measurements on dense films and bulk glasses of oxides and oxynitrides, this method's mean error, and its root-mean-square error in a change, were: density 1% low and 5% (45 cases); Young's modulus 18% low and 21% (29 cases); index 1% high and 3% (34 cases); dielectric constant κ 3% low and 37% (76 cases); Tauc gap 13% low and 23% (31 cases, and 1 with no value). Over amorphous materials of all sorts, they were 1% high and 2% for 50 bond lengths, and 1% high and 13% for 53 coordination numbers. No formation energy or thermal conductivity was compared.", "properties": {"density": {"bar": "met", "least_change_taken_as_resolved": "12%"}, "Young's modulus": {"bar": "missed, with an error in a change of 21% (23% among films), against a bar of 11% and 64% for predicting no change", "least_change_taken_as_resolved": "26%"}, "refractive index": {"bar": "missed, with an error in a change of 4.1% among films, against a bar of 3.5% and 19% for predicting no change", "least_change_taken_as_resolved": "7%"}, "dielectric constant κ": {"bar": "missed, with an error in a change of 37% (45% among films), against a bar of 15% and 90% for predicting no change", "least_change_taken_as_resolved": "57%"}, "Tauc gap": {"bar": "missed, with an error in a change of 23%, against a bar of 9% and 39% for predicting no change", "least_change_taken_as_resolved": "26%"}, "mean bond length": {"bar": "missed, with an error in a change of 2.7% among films, against a bar of 2% and 22% for predicting no change", "least_change_taken_as_resolved": "4%"}, "mean coordination number": {"bar": "missed, with an error in a change of 13% (15% among films), against a bar of 10% and 69% for predicting no change", "least_change_taken_as_resolved": "17%"}}}, "atoms_in_the_cell": {"O": 69, "Si": 7, "Ta": 14, "Ti": 10}, "density_g_per_cm3": 5.565, "youngs_modulus_gpa": 78.659, "mean_coordination": 5.226, "mean_bond_length_angstrom": 1.886, "formation_energy_ev_per_atom": -3.06, "static_dielectric_constant": 15.898, "refractive_index": 2.065, "tauc_gap_ev": 4.442, "bulk_modulus_gpa": 57.421, "shear_modulus_gpa": 30.927, "electronic_dielectric_constant": 4.085, "hse06_gap_between_levels_at_gamma_ev": 4.178, "failures": [], "structure_from_the_learned_potential": {"cubic_cell_side_angstrom": 10.984, "positions_angstrom": {"O": [[4.164, 2.259, 0.358], [3.005, 5.923, 2.601], [8.852, 2.08, 10.295], [1.197, 10.308, 1.265], [5.713, 10.693, 3.144], [9.959, 1.473, 8.047], [9.568, 0.086, 1.331], [7.074, 3.934, 10.191], [7.972, 10.845, 8.95], [4.325, 5.492, 0.099], [4.217, 9.561, 5.434], [1.147, 3.339, 6.788], [6.66, 8.738, 4.625], [1.605, 9.099, 5.909], [1.88, 9.126, 8.685], [8.832, 5.233, 5.149], [10.747, 5.495, 6.7], [6.946, 6.827, 0.511], [5.905, 6.01, 8.871], [8.149, 6.425, 2.753], [5.752, 0.885, 9.682], [0.125, 3.593, 9.102], [0.875, 2.624, 4.484], [5.019, 3.429, 8.957], [0.531, 6.584, 9.071], [4.101, 7.758, 7.308], [10.827, 9.208, 10.344], [8.294, 10.945, 6.412], [5.747, 8.789, 9.926], [7.52, 2.462, 8.073], [10.094, 4.391, 3.324], [6.485, 4.104, 3.794], [6.93, 1.611, 1.056], [2.081, 0.26, 4.122], [10.426, 9.827, 7.884], [10.874, 9.113, 3.217], [9.349, 8.009, 0.904], [6.964, 6.577, 6.5], [4.119, 1.464, 4.585], [6.698, 9.154, 7.442], [3.784, 2.854, 6.648], [1.03, 0.475, 9.409], [3.358, 9.412, 2.611], [2.642, 2.314, 8.938], [9.494, 2.742, 5.66], [1.715, 3.756, 2.429], [8.692, 2.186, 3.244], [10.366, 3.153, 0.934], [3.546, 3.831, 4.318], [4.308, 10.464, 7.965], [8.155, 3.954, 1.452], [1.571, 2.009, 0.583], [8.489, 5.088, 8.103], [1.33, 5.221, 4.605], [3.374, 10.55, 10.886], [5.988, 4.142, 6.5], [9.151, 8.096, 6.238], [3.706, 7.775, 0.086], [8.229, 10.726, 3.729], [1.704, 0.867, 6.737], [2.808, 4.824, 8.235], [4.74, 6.662, 4.827], [7.266, 8.884, 2.09], [1.424, 7.644, 0.905], [8.826, 7.769, 8.828], [1.478, 4.78, 0.167], [9.562, 5.702, 10.756], [10.412, 0.293, 5.08], [6.697, 1.821, 5.167]], "Si": [[0.522, 9.961, 9.04], [7.026, 9.74, 3.436], [7.938, 7.516, 1.602], [0.982, 3.438, 1.04], [3.617, 3.386, 8.184], [2.416, 4.708, 3.546], [8.509, 1.407, 8.818]], "Ta": [[0.654, 10.073, 4.615], [8.544, 1.197, 5.038], [5.607, 7.737, 5.878], [3.091, 9.263, 7.238], [4.035, 10.59, 3.929], [2.655, 6.168, 0.794], [0.897, 4.944, 8.144], [10.067, 7.37, 10.049], [8.726, 1.773, 1.447], [2.333, 2.074, 5.44], [5.421, 3.2, 4.996], [5.452, 6.941, 10.381], [10.684, 4.184, 5.106], [6.806, 4.3, 8.229]], "Ti": [[8.631, 9.439, 7.387], [6.015, 10.174, 8.816], [2.826, 1.282, 10.56], [2.688, 9.237, 0.922], [5.805, 2.326, 10.626], [0.69, 1.884, 8.127], [8.87, 4.055, 10.793], [8.747, 6.347, 6.617], [10.611, 9.583, 1.403], [8.277, 4.709, 3.282]]}}, "structure_relaxed_by_dft": {"cubic_cell_side_angstrom": 10.877, "positions_angstrom": {"O": [[4.112, 2.341, 0.281], [3.005, 6.198, 2.719], [8.698, 2.084, 10.092], [1.155, 10.138, 1.263], [5.655, 10.499, 3.197], [9.786, 1.436, 7.844], [9.453, 0.211, 1.327], [6.952, 3.968, 10.053], [7.896, 10.714, 8.865], [4.295, 5.371, 0.347], [4.044, 9.508, 5.339], [1.108, 3.299, 6.664], [6.604, 8.555, 4.739], [1.535, 8.889, 5.933], [1.896, 9.132, 8.645], [8.905, 5.338, 5.324], [10.761, 5.499, 6.888], [6.937, 6.718, 0.475], [5.639, 5.925, 8.843], [8.105, 6.331, 2.775], [5.712, 0.861, 9.605], [0.02, 3.462, 8.993], [0.871, 2.725, 4.252], [5.031, 3.348, 8.75], [0.869, 6.545, 9.065], [4.12, 7.641, 7.235], [10.652, 9.23, 10.248], [8.057, 10.842, 6.356], [5.604, 8.706, 9.978], [7.371, 2.466, 7.878], [9.969, 4.372, 3.342], [6.387, 4.036, 3.614], [6.821, 1.667, 1.028], [1.934, 0.184, 4.087], [10.356, 9.802, 7.74], [10.682, 9.059, 3.25], [9.278, 7.951, 0.938], [7.049, 6.241, 6.885], [3.964, 1.502, 4.268], [6.703, 8.882, 7.537], [3.747, 2.685, 6.463], [0.96, 0.563, 9.361], [3.324, 9.241, 2.466], [2.599, 2.313, 8.809], [9.354, 2.774, 5.579], [1.649, 4.354, 2.121], [8.524, 2.211, 3.191], [10.282, 3.144, 0.774], [3.399, 3.866, 4.193], [4.328, 10.352, 7.862], [8.116, 3.967, 1.296], [1.645, 1.996, 0.833], [8.56, 4.833, 8.41], [1.253, 5.35, 4.627], [3.339, 10.496, 10.77], [5.883, 4.076, 6.348], [9.054, 8.044, 6.154], [3.514, 7.578, 0.047], [8.154, 10.565, 3.747], [1.632, 0.817, 6.605], [2.922, 4.757, 7.976], [4.954, 6.285, 5.01], [7.154, 8.718, 2.15], [1.198, 7.388, 0.722], [9.165, 7.464, 8.695], [1.587, 4.574, 10.658], [9.692, 5.603, 10.766], [10.234, 0.361, 5.106], [6.519, 1.776, 5.051]], "Si": [[0.503, 9.929, 8.957], [6.951, 9.554, 3.515], [7.883, 7.397, 1.613], [0.974, 3.461, 0.886], [3.633, 3.276, 7.975], [2.363, 4.941, 3.561], [8.343, 1.408, 8.625]], "Ta": [[0.527, 9.93, 4.723], [8.388, 1.229, 4.966], [5.758, 7.434, 6.048], [3.086, 9.146, 7.141], [3.908, 10.466, 3.794], [2.547, 5.972, 0.875], [1.048, 4.843, 8.263], [10.312, 7.249, 10.119], [8.63, 1.932, 1.349], [2.237, 2.035, 5.242], [5.29, 3.196, 4.826], [5.33, 6.826, 10.396], [10.554, 4.246, 5.152], [6.699, 4.378, 8.057]], "Ti": [[8.539, 9.418, 7.326], [5.926, 10.037, 8.817], [2.769, 1.329, 10.478], [2.615, 9.13, 0.804], [5.777, 2.359, 10.49], [0.617, 1.841, 7.955], [8.845, 4.091, 10.228], [8.955, 6.378, 6.828], [10.384, 9.564, 1.445], [8.182, 4.541, 3.034]]}}, "run_times": ["melt and quench on the learned potential PET-MAD-S 1.6 (with VASP's single points, to correct its pressure), 6 runs (96 to 103 atoms): 6,580 to 8,562 s each on 4 vCPUs (AMD EPYC).", "r²SCAN+rVV10 relaxation in VASP, 6 runs (96 to 103 atoms): 388 to 3,729 s each on 16 vCPUs (AMD EPYC).", "r²SCAN response to a field in VASP, 4 runs (96 to 103 atoms): 1,210 to 3,221 s each on 16 vCPUs (AMD EPYC, Intel Xeon).", "r²SCAN+rVV10 force constants in VASP, 4 runs (96 to 103 atoms): 688 to 933 s each on 16 vCPUs (AMD EPYC).", "r²SCAN+rVV10 elastic constants in VASP, 6 runs (96 to 103 atoms): 929 to 3,180 s each on 16 vCPUs (AMD EPYC, Intel Xeon).", "HSE06 levels in VASP, 4 runs (96 to 103 atoms): 144 to 399 s each on 16 vCPUs (AMD EPYC).", "r²SCAN optical spectrum in VASP, 4 runs (96 to 103 atoms): 601 to 927 s each on 16 vCPUs (AMD EPYC, Intel Xeon).", "r²SCAN response to a field in VASP (again, by damped steps, as the Born charges had missed their sum rule) (100 atoms): 3,495 s on 16 vCPUs (AMD EPYC)."]}